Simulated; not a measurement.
{"formula": "MgHgO2", "space_group": "R-3m", "property": "dielectric response", "method": {"name": "r²SCAN perturbation theory, at 0 K", "program": "dft", "known_error": "In our tests against measurements, in r²SCAN, electronic permittivities of main-group and closed-shell compounds were typically 4% too high (65 crystals), and static ones under 20 were 4% off (85, mostly measured at room temperature)."}, "notes": ["The indices and the reflectance, at normal incidence, hold well below the gap and above the vibrations, and the polarisability is by Clausius and Mossotti's relation. A single permittivity is a mean over directions, and the single index and the reflectance follow from the mean electronic permittivity. The principal indices are listed lowest first, and the birefringence is their spread.", "Tensors have x along a and y in the plane of a and b, and a Born tensor is that of the atom at its site's listed position, with a row for each direction of the field.", "The listed frequencies are harmonic, at Γ and transverse, with each degenerate set given once. Stability away from Γ wasn't calculated.", "The values leave out spin–orbit coupling.", "The remaining notes are on the crystal's structure and ground state.", "The gap in r²SCAN is typically 20 to 30% too narrow, by our tests.", "With spin–orbit coupling a gap in r²SCAN is usually too narrow, so it needn't be nearer the real one than the gap without."], "values": {"static_permittivity": 8.2, "electronic_permittivity": 4.84, "ionic_permittivity": 3.37, "refractive_index": 2.2, "principal_refractive_indices": [2.109, 2.109, 2.371], "birefringence": 0.262, "reflectance_below_the_gap": 0.141, "electronic_polarisability_Å3_per_formula_unit": 7.14, "static_permittivity_tensor": [[7.34, 0, 0], [0, 7.34, 0], [0, 0, 9.93]], "electronic_permittivity_tensor": [[4.45, 0, 0], [0, 4.45, 0], [0, 0, 5.62]], "born_charges_e": [{"site": "Mg", "mean": 2.36, "tensor": [[2.12, 0, 0], [0, 2.12, 0], [0, 0, 2.85]]}, {"site": "Hg", "mean": 1.29, "tensor": [[0.7, 0, 0], [0, 0.7, 0], [0, 0, 2.48]]}, {"site": "O", "mean": -1.83, "tensor": [[-1.41, 0, 0], [0, -1.41, 0], [0, 0, -2.66]]}], "infrared_active_frequencies_cm-1": [135, 365, 373, 611], "permittivity_that_each_adds": [0.0, 0.63, 1.92, 0.8], "other_optical_frequencies_cm-1": [265, 682], "highest_polar_longitudinal_frequency_cm-1": 744}, "structure": {"cell": {"a": 3.199, "c": 18.041}, "sites": [["Mg", "3a", 0, 0, 0], ["Hg", "3b", 0, 0, 0.5], ["O", "6c", 0, 0, 0.3905]], "relaxed_in": "r²SCAN", "starting_structure": "a calculated one, made by putting other elements into a structure from the Materials Project or the Crystallography Open Database and relaxing it with the learned potential PET-OMat"}, "ground_state": {"method": "r²SCAN", "program": "dft", "energy_above_hull_meV_per_atom": 0, "magnetic_order": "none"}, "notes_on_the_results": {"notes": ["Of the 3.37 that the ions add to the mean permittivity, 1.92 comes from the vibration at 373 cm⁻¹ (kinetic energy 56% O and 44% Mg), 0.80 from that at 611 cm⁻¹ (87% O and 12% Hg) and 0.63 from that at 365 cm⁻¹ (90% Mg and 10% Hg). The polar vibrations' mean frequency, weighted by what each adds and taken over inverse squares, is 403 cm⁻¹.", "The lowest optical vibration's kinetic energy is 47% Mg, 32% O and 21% Hg, and the highest one's 100% O.", "The structure's symmetry forbids piezoelectricity."]}, "run_times": {"this_property": ["r²SCAN DFPT Γ-point phonons, permittivity and Born charges with their ground state (4 atoms, 338 k-points, 2,704-point k-mesh for the field's response in a reduced basis): 6.8 min on 16 vCPUs (AMD EPYC)."]}}